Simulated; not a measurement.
{"formula": "CaCl2", "space_group": "Pbcn", "property": "band gap", "method": {"name": "HSE06, without phonons or spin–orbit coupling, but for the values that name the coupling", "program": "dft"}, "notes": ["The remaining notes are on the crystal's structure and ground state.", "A real form can lie above another if it is made at high pressure or temperature. DFT can also misrank two forms, as r²SCAN puts rutile above anatase, and hcp Co above bcc."], "caution": "The crystal's structure or ground state is in some doubt; see the notes after the results.", "structure": {"cell": {"a": 6.232, "b": 7.613, "c": 6.883}, "sites": [["Ca", "4c", 0, 0.1523, 0.25], ["Cl", "8d", 0.2408, 0.107, 0.5772]], "relaxed_in": "r²SCAN+rVV10", "starting_structure": "a calculated one from the Materials Project"}, "values": {"band_gap_eV": 7.17, "gap_type": "direct", "valence_top_at": "Γ", "conduction_bottom_at": "Γ", "least_direct_gap_eV": 7.17, "band_gap_with_spin_orbit_eV": 7.16}, "measured": ["Measured on CaCl2 (Pnnm): band gap 10.5 eV (single crystal, XPS and quantum yield)."], "ground_state": {"method": "r²SCAN+rVV10", "program": "dft", "energy_above_hull_meV_per_atom": 8, "band_gap_eV": 6.15, "magnetic_order": "none"}, "notes_on_the_results": {"notes": ["The gap with spin–orbit coupling is HSE06's, less the 0.01 eV that the coupling takes from the gap in r²SCAN on this structure.", "The remaining notes are on the crystal's structure and ground state.", "The crystal lies 8 meV per atom above another structure of this formula, one built by analogy in space group Pbca."], "on_the_method": {"known_error": "In our tests on 19 halides to which it gave over 6 eV, HSE06 was 2 eV narrower than the measured gap on average."}}, "run_times": {"this_property": ["HSE06 single point with band energies (12 atoms, 3×3×3 k-mesh, bands at 10 k-points): 17 s on 16 vCPUs (AMD EPYC).", "r²SCAN single point, 2 runs (12 atoms): 7 s (36 k-points) and 10 s (120 k-points) on 4 vCPUs (AMD EPYC).", "r²SCAN single point with band energies (12 atoms, 36 k-points, bands at 56 k-points): 8 s on 16 vCPUs (AMD EPYC).", "r²SCAN single point with band energies, 2 runs (12 atoms, 36 k-points): 11 s (bands at 28 k-points) and 13 s (bands at 23 k-points) on 4 vCPUs (AMD EPYC).", "r²SCAN+SOC single point with band energies (12 atoms, 36 k-points, with a search for the band edges over many further k-points): 9 s on 16 vCPUs (AMD EPYC).", "Together these used 12 vCPU-minutes.", "Of these, the runs added for a study of the band edges with spin–orbit coupling (methods run: r²SCAN, r²SCAN+SOC) used 7.3 vCPU-minutes.", "A calculation may also rest on runs that weren't added for it."]}}